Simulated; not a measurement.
{"formula": "LiLa2MoO6", "space_group": "P2_1/c", "property": "orbital make-up of the electronic states", "method": {"name": "r²SCAN+U (U = 2.7 eV on Mo), with Löwdin's projections of the states", "program": "our DFT code", "known_error": "In our tests on eleven compounds of Cr to Ni, VASP's U, which acts on other orbitals than our DFT code's, gave the d states 1 to 9 points more of the valence edge, in one made the lowest empty state another band's, and moved the d states' centre up by up to 0.4 eV and the anion's p down by up to 0.6 in the five where those were compared, while another choice of orbitals often changes a share by 10 to 60% of itself."}, "notes": ["Our DFT code projects the states on free atoms' orbitals, made orthogonal by Löwdin's method, and our own script averages over energy, so counts and shares are approximate.", "A shell's centre is the mean energy of the middle 80% of its filled states, over all its element's atoms, and its marks are the means around their 10% and 90% points. Its count includes its share of the bonds, so a formally empty shell has one too.", "What a shell has below the lowest energy that is counted, as in the 2s bands of N, O and F, is left out, so its count can be short.", "Energies are from the valence-band top, and states are counted down to −12 eV. A shell may have gaps between its marks, so its centre is a mean and needn't be a level. Weight in a distant band can pull a mark far out, and the centre too.", "The U lowers the filled states of the shell that it acts on and raises the empty ones, so these figures depend on its size.", "The shares of the highest filled and the lowest empty state are means over any states that are degenerate with them. Those within 0.3 eV can differ, since a flatter band nearby can outweigh that state.", "The rest of the states lies in shells that aren't named, such as most elements' outer s, or in no orbital, as between the atoms. Most metals' empty p shells aren't projected on, so their neighbours' counts and shares take in part of that weight.", "The d shell of La is wide enough to take in part of the neighbours' states, so its weight in the filled states can be too high.", "The f shell of La is empty in the free atom, so its count is mixed in from other states, and its weight in the filled states depends much on the projection.", "r²SCAN puts the empty f levels of La too low, so their share of the lowest empty states can be too high.", "The remaining notes are on the crystal's structure and ground state.", "The gap in r²SCAN+U may be too narrow, but a U on Mo or W can also open a gap in a crystal that is really a metal.", "r²SCAN+U can choose the wrong magnetic order, or give one to a crystal that really has none.", "A U can give moments to a compound with one d electron that really has none, as it does the metal SrVO₃, and VO₂, whose ions really pair."], "caution": "The crystal's structure or ground state is in some doubt; see the notes after the results.", "structure": {"cell": {"a": 5.585, "b": 5.666, "c": 9.655, "beta": 124.3}, "sites": [["Li", "2a", 0, 0, 0], ["La", "4e", 0.2359, 0.0512, 0.7445], ["Mo", "2d", 0.5, 0, 0.5], ["O", "4e", 0.1636, 0.1939, 0.4541], ["O", "4e", 0.269, 0.7228, 0.4537], ["O", "4e", 0.3444, 0.0242, 0.2562]], "relaxed_in": "r²SCAN+U (U = 2.7 eV on Mo)", "starting_structure": "a measured one from the Crystallography Open Database"}, "values": {"filled_shells": {"La 5d": {"electrons_per_atom": 1.1, "centre_eV": -4.04, "lower_mark_eV": -5.6, "upper_mark_eV": -2.4}, "La 4f": {"electrons_per_atom": 0.2, "centre_eV": -3.04, "lower_mark_eV": -4.9, "upper_mark_eV": -1.8}, "Mo 4d": {"electrons_per_atom": 3.4, "centre_eV": -4.89, "lower_mark_eV": -6.0, "upper_mark_eV": -0.8}, "O 2p": {"electrons_per_atom": 4.8, "centre_eV": -3.46, "lower_mark_eV": -5.5, "upper_mark_eV": -2.1}}, "shares_within_0.3_eV_of_the_valence_band_top_percent": {"Mo 4d": 46, "O 2p": 43, "La 5d": 5, "La 4f": 2, "the rest": 3}, "shares_within_0.3_eV_of_the_conduction_band_bottom_percent": {"Mo 4d": 61, "O 2p": 26, "La 5d": 6, "La 4f": 3, "the rest": 4}, "shares_of_the_highest_filled_state_percent": {"Mo 4d": 46, "O 2p": 45, "La 5d": 5, "La 4f": 2, "the rest": 2}, "shares_of_the_lowest_empty_state_percent": {"Mo 4d": 58, "O 2p": 25, "La 5d": 12, "La 4f": 2, "the rest": 3}, "other_spins_edge_below_the_valence_band_top_eV": 1.76, "other_spins_edge_above_the_conduction_band_bottom_eV": 0.46, "top_and_bottom_have_opposite_spins": false}, "ground_state": {"method": "r²SCAN+U", "program": "our DFT code", "energy_above_hull_meV_per_atom": 0, "magnetic_order": "ferromagnetic"}, "notes_on_the_results": {"notes": ["The remaining notes are on the crystal's structure and ground state.", "The electrons with a U may settle in several states, and this is the lowest that a search found in this cell."]}, "run_times": {"this_property": ["Our DFT code, r²SCAN+U single point with density of states (20 atoms, 100 k-points, 700-point k-mesh for the density of states, spin-polarised): 95 s on 16 vCPUs (AMD EPYC)."]}}